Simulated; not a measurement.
{"formula": "WO3", "space_group": "P-42_1m", "property": "point defect", "of": {"defect": "interstitial O"}, "method": {"name": "HSE06 supercell at one k-point, with the atoms held where r²SCAN left them after a search in PBEsol, and corrected for its size, with a higher spin's energy counted from its closed shell's by a second code", "program": "VASP 6.6.1, with our DFT code for the band gap and the permittivities, our DFT code for the energy of a higher spin against its closed shell, and pydefect 0.10.1 for the correction", "known_error": "This sort of defect wasn't checked systematically, but donors' levels deeper than 0.1 eV were 0.3 eV from measured ones on average, and anion vacancies' 0.5 eV. None of those checks against measurement had a state whose energy was counted from its closed shell's by a second code, as one is here."}, "notes": ["Charges from +2 to −2 were calculated, in a supercell of 64 atoms whose images lie 10.7 Å apart. There, at one mean-value k-point, away from Γ, VASP relaxed 17 defect structures with PBEsol, and then, with r²SCAN, the best at each charge that the defect held. A relaxation stops, often at its first step in the second functional, once it is predicted to gain under 4 meV more in the first or 8 meV in the second, and that gain is counted. One that runs out of steps may have up to 50 meV left. The size correction (after Kumagai and Oba) uses a static permittivity of 11 to 32 by axis.", "The remaining notes are on the crystal's structure and ground state.", "The gap in r²SCAN is typically 20 to 30% too narrow, by our tests."], "caution": "Some of these results are doubtful; see the notes after them.", "values": {"host_band_gap_eV": 2.48, "stable_charges": [2, 1, 0, -2], "transition_levels": [{"charges": "+2/+1", "above_valence_band_eV": 1.25, "below_conduction_band_eV": 1.22}, {"charges": "+1/0", "above_valence_band_eV": 1.48, "below_conduction_band_eV": 1.0}, {"charges": "0/-2", "above_valence_band_eV": 2.17, "below_conduction_band_eV": 0.3}]}, "structure": {"cell": {"a": 7.563, "c": 3.901}, "sites": [["W", "4e", 0.2309, 0.7309, 0.0599], ["O", "4e", 0.2437, 0.7437, 0.5093], ["O", "8f", 0.0057, 0.2509, 0.005]], "relaxed_in": "r²SCAN", "starting_structure": "a calculated one from the Materials Project"}, "ground_state": {"method": "r²SCAN", "program": "our DFT code", "energy_above_hull_meV_per_atom": 0, "magnetic_order": "none"}, "notes_on_the_results": {"notes": ["The perfect crystal gains by a distortion that a defect or a carrier set off in another calculation, so it is probably unstable at 0 K, and these numbers are for the undistorted form.", "VASP then ran HSE06 on five of the defect's structures and on the perfect cell, with the atoms held. Those are the states that were stable in r²SCAN or might become so, and the hybrid hasn't tested any other charge. The valence-band top is the perfect cell's highest level, moved by r²SCAN's step from its k-point to the true top, and the gap of 2.5 eV is HSE06's by our DFT code. These values leave out spin–orbit coupling, which narrows the ground state's gap by 0.07 eV.", "As the Fermi level rises through the gap, the defect's charge goes from +2 to +1, then 0, then −2. (+2/+1) lies 1.25 eV above the valence-band top and 1.22 eV below the conduction-band bottom. (+1/0) lies 1.48 eV above the valence-band top and 1.00 eV below the conduction-band bottom. (0/−2) lies 2.17 eV above the valence-band top and 0.30 eV below the conduction-band bottom. It takes more than one electron at once (negative U), and there the charge −1 lies 0.58 eV higher.", "At a charge of −2, it has 1 W at 1.71 Å. At a charge of 0, it has 1 O at 1.46 Å. At a charge of +1, with one unpaired electron and 86% of the atoms' spin on two O, it has 1 O at 1.34 Å. At a charge of +2, with two unpaired electrons and 92% of the atoms' spin on two O, it has 1 O at 1.23 Å.", "Where a closed shell's last filled and first empty orbitals lay close in energy and were at least partly localised, our DFT code relaxed it in r²SCAN both without spin and as a triplet. For the charge of +2, where they lay 0.12 eV apart, the triplet was then relaxed in VASP too, and there it lies 1.02 eV lower than the closed shell, and so takes its place. Our DFT code then ran HSE06 on both spins, each held at its own structure in r²SCAN. The higher spin's energy is VASP's for the closed shell plus our DFT code's difference, and its atoms' spins are our DFT code's, by Hirshfeld's partition. In HSE06 the triplet at +2 is 1.48 eV lower than the closed shell, and takes its place. No state with opposed spins and no net moment was sought.", "At a charge of +2, HSE06 leaves a force of 2.1 eV/Å, net of any in the perfect cell, on an atom, so that state might gain up to some tenths of an eV by relaxing.", "Each charge's spin was chosen in PBEsol, unless a triplet was run as above, and at a k-point that splits degenerate levels, so a higher one may be the true one. Only its likeliest places were calculated, so a lower one may have been missed. Only the nearest neighbours are listed, so longer bonds may be left out.", "The charge +1 is stable by only 0.11 eV, which is within this method's error, so it may not be stable at all. In such a compound of W, HSE06's gap may be too wide as well as too narrow, and the levels' depths err with it.", "Another form of this crystal is 4 meV per atom lower, so this one may be unstable to a distortion that this supercell can't hold."]}, "run_times": {"this_property": ["Our DFT code, r²SCAN single point (16 atoms, 54 k-points): 10 s on 4 vCPUs (AMD EPYC).", "Our DFT code, HSE06 single point with band energies (16 atoms, 54 k-points, bands at 1 k-point): 31 s on 16 vCPUs (AMD EPYC).", "Our DFT code, r²SCAN single point with band energies (16 atoms, 108 k-points, bands at 4 k-points): 14 s on 4 vCPUs (AMD EPYC).", "Our DFT code, r²SCAN DFPT Γ-point phonons, permittivity and Born charges with their ground state (16 atoms, 72 k-points, further k-points of its own for the field's response): 56 s on 16 vCPUs (AMD EPYC).", "pydefect, finite-size charge corrections, 22 runs: 2 to 4 s each on 4 vCPUs, summing to 51 s.", "Our DFT code, r²SCAN relaxation of a supercell's atoms, to compare its spins, 2 runs (65 atoms, 1 k-point): 3.5 min (6 steps) and 14 min (spin-polarised, 11 steps) on 4 vCPUs (Intel Xeon).", "Our DFT code, HSE06 single point of a supercell, to compare its spins, 2 runs (65 atoms, 1 k-point): 5.0 min and 8.7 min (spin-polarised) on 4 vCPUs (Intel Xeon).", "Its runs, timed or not, include those on the perfect crystal, and the semilocal search for the defect's structures."]}}